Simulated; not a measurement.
{"series": "H at the O vacancy of amorphous SiO₂ in a stack of amorphous SiO₂ on amorphous InGaZnO₄, by its depth at interface 1, amorphous InGaZnO₄ under amorphous SiO₂", "what_changes": "its depth, and with it the local bonds and strain, which differ from site to site", "about": "These values are gathered from the members' own records, and the series may have further members that aren't given here. A pair of members is compared in the methods that have both. The methods disagree on it if two put it in opposite orders, each by more than any stated margin, and it's otherwise too close to tell if one is within that margin. Signs are counted likewise. A percentage is null where the mean size is within the margin. Agreement between methods doesn't show that they're right.", "quantities": [{"quantity": "the binding energy against the free atoms or radicals, in eV, with the Fermi level at mid-gap in amorphous InGaZnO₄", "methods_and_checks": ["Plane-wave PAW DFT, with waves that fade out about a cutoff of 510 eV and end at 561, the one k-point (¼, ¼, ¼) and 0.01 eV of Gaussian smearing. The meta-GGA r²SCAN and the screened hybrid HSE06 each relaxed all the atoms, at a fixed lattice. The learned potential PET-MAD proposed the forms. Each defect is in its lowest held charge, and a group such as OH is whole unless a note says otherwise. A layer's band edges are calculated apart, in the same functional on a k-mesh, and lined up by the potential at its inner atoms. They are the bulk material's, and lack a thin layer's confinement, though a monolayer's are those of the lone sheet. A crystal's have r²SCAN's shift from spin–orbit coupling, which nothing else has, and a glass's lie in the tails of its bands. Against 10 measured activation energies of H₂'s reaction with dangling bonds and of the H's loss, with zero-point terms, HSE06 was 0.35 eV off on average (16% of their size). That missed our marks, but beat predicting no change between like cases. The others' mean misses were: HISS 0.36 eV (17%), r²SCAN 0.39 eV (18%). At the Si and Ge of a channel, its barriers counted from H₂ in the gas were on average 0.33 eV too low (21%), and its energies to free an H atom 0.48 eV too high (18%). Some of the measured barriers count from H₂ dissolved in the oxide, which could move that first error by 0.1 eV (6%) either way. Those are all in Si, SiGe, SiC or SiO₂, and no other material's, passivant's or step's energy was checked. r²SCAN's anharmonic X–H stretches were on average 2.6% from 12 measured ones, some of them on free surfaces. That failed our check, as it did no better between like cases than predicting no change. Against 10 measured levels of dangling bonds at Si and SiC under SiO₂, HSE06 was 0.58 eV off on average (28% of the gap). That failed our check, as it did no better between like cases than predicting no change. On Si its +1/0 levels were on average 0.31 eV too low (28%), and its 0/−1 levels 0.13 eV too high (12%). On SiC those of a C adatom over a second-layer C, which may not be the measured centre, were 2.01 eV too high (62%). Against 46 measured levels of main-group defects in bulk crystals, placed in the middle of such stacks' channels, HSE06 gave a value for 43, and was 0.13 eV off on average (7% of the gap). That missed our marks, but beat predicting no change between like cases. Against 24 measured levels of transition metals placed likewise, HSE06 was 0.18 eV off on average (13% of the gap). That passed our check. Against 9 measured levels in insulators, which are less surely assigned, HSE06 gave a value for 7, and was 0.54 eV off on average (8% of the insulator's calculated gap), mostly too low. That missed our marks, but beat predicting no change between like cases. Against 36 measured valence offsets at insulators, HSE06 was 0.73 eV off on average (36% of their size), mostly too low. That missed our marks, but beat predicting no change between like cases. HSE06's isotropic hyperfine couplings were a median of 22% from 9 measured ones. That missed our marks, but beat predicting no change between like cases. For amorphous SiO₂ on amorphous InGaZnO₄, the HSE06 barrier for holes from amorphous InGaZnO₄ into amorphous SiO₂, as a mean over its interfaces, is 0.81 eV (51%) under one laboratory's measurement."], "members": [{"member": "at a depth of -0.8 Å (O176, which was bonded to one Ga, one In and one Si)", "note": "At mid-gap HSE06 has the charge +2 when bare, and +3 with the passivant. In HSE06's charge +3 the passivant has left the vacancy's neighbours, and bonds only to O127. That charge's energies and levels are those of the open vacancy with the passivant beside it. In HSE06's charge +1 the passivant has left the vacancy's neighbours, and bonds only to O127. That charge's energies and levels are those of the open vacancy with the passivant beside it. With the passivant: In HSE06's charge +3 the stack has rebonded well beyond the defect, and an atom over 5 Å away has moved by over 1 Å. Its energy and levels include that rearrangement."}, {"member": "at a depth of 0.3 Å (O207, which was bonded to one In, one Si and one Zn)", "note": "At mid-gap HSE06 has the charge +2 when bare, and +3 with the passivant. In HSE06's charge +3 the passivant has left the vacancy's neighbours, and bonds only to O196. That charge's energies and levels are those of the open vacancy with the passivant beside it. Bare: In r²SCAN charge +2 lies 1.06 eV lower, by its relaxation alone, once the defect has moved to a site nearby, which isn't counted here.", "HSE06": 3.74, "HISS": 3.75, "r²SCAN": 3.46}, {"member": "at a depth of 1.6 Å (O105, which was bonded to two Si and one Zn)", "note": "At mid-gap HSE06 has the charge +2 when bare, and +3 with the passivant. In HSE06's charge +3 the passivant has left the vacancy's neighbours, and bonds only to O107. That charge's energies and levels are those of the open vacancy with the passivant beside it. In HSE06's charge +1 the passivant has left the vacancy's neighbours, and bonds only to O107. That charge's energies and levels are those of the open vacancy with the passivant beside it. Bare: In r²SCAN charge +1 lies 1.33 eV lower, by its relaxation alone, once the defect has moved to a site nearby, which isn't counted here. With the passivant: In charge +1 the atoms ended in different forms in HSE06 and r²SCAN, so part of their difference is one of structure. With the passivant: In HSE06 the far atoms' potential fits the model of charge +3 poorly, so its correction is less sure.", "HSE06": 3.42, "HISS": 3.52}, {"member": "at a depth of 5.6 Å (O238, which was bonded to two Si)", "note": "At mid-gap HSE06 has the charge +2 when bare, and +3 with the passivant. In HSE06's charge +3 the passivant has left the vacancy's neighbours, and bonds only to O107. That charge's energies and levels are those of the open vacancy with the passivant beside it. In HSE06's charge +2 the passivant has left the vacancy's neighbours, and bonds only to O107. That charge's energies and levels are those of the open vacancy with the passivant beside it. "}]}, {"quantity": "the energy that passivation takes up, in eV, with atoms exchanged with their elements and the Fermi level at mid-gap in amorphous InGaZnO₄"}, {"quantity": "the level +3/+1 with the passivant, in eV over the valence edge of amorphous InGaZnO₄", "methods_and_checks": ["Plane-wave PAW DFT, with waves that fade out about a cutoff of 510 eV and end at 561, the one k-point (¼, ¼, ¼) and 0.01 eV of Gaussian smearing. The meta-GGA r²SCAN and the screened hybrid HSE06 each relaxed all the atoms, at a fixed lattice. The learned potential PET-MAD proposed the forms. Each defect is in its lowest held charge, and a group such as OH is whole unless a note says otherwise. A layer's band edges are calculated apart, in the same functional on a k-mesh, and lined up by the potential at its inner atoms. They are the bulk material's, and lack a thin layer's confinement, though a monolayer's are those of the lone sheet. A crystal's have r²SCAN's shift from spin–orbit coupling, which nothing else has, and a glass's lie in the tails of its bands. Against 10 measured activation energies of H₂'s reaction with dangling bonds and of the H's loss, with zero-point terms, HSE06 was 0.35 eV off on average (16% of their size). That missed our marks, but beat predicting no change between like cases. The others' mean misses were: HISS 0.36 eV (17%), r²SCAN 0.39 eV (18%). At the Si and Ge of a channel, its barriers counted from H₂ in the gas were on average 0.33 eV too low (21%), and its energies to free an H atom 0.48 eV too high (18%). Some of the measured barriers count from H₂ dissolved in the oxide, which could move that first error by 0.1 eV (6%) either way. Those are all in Si, SiGe, SiC or SiO₂, and no other material's, passivant's or step's energy was checked. r²SCAN's anharmonic X–H stretches were on average 2.6% from 12 measured ones, some of them on free surfaces. That failed our check, as it did no better between like cases than predicting no change. Against 10 measured levels of dangling bonds at Si and SiC under SiO₂, HSE06 was 0.58 eV off on average (28% of the gap). That failed our check, as it did no better between like cases than predicting no change. On Si its +1/0 levels were on average 0.31 eV too low (28%), and its 0/−1 levels 0.13 eV too high (12%). On SiC those of a C adatom over a second-layer C, which may not be the measured centre, were 2.01 eV too high (62%). Against 46 measured levels of main-group defects in bulk crystals, placed in the middle of such stacks' channels, HSE06 gave a value for 43, and was 0.13 eV off on average (7% of the gap). That missed our marks, but beat predicting no change between like cases. Against 24 measured levels of transition metals placed likewise, HSE06 was 0.18 eV off on average (13% of the gap). That passed our check. Against 9 measured levels in insulators, which are less surely assigned, HSE06 gave a value for 7, and was 0.54 eV off on average (8% of the insulator's calculated gap), mostly too low. That missed our marks, but beat predicting no change between like cases. Against 36 measured valence offsets at insulators, HSE06 was 0.73 eV off on average (36% of their size), mostly too low. That missed our marks, but beat predicting no change between like cases. HSE06's isotropic hyperfine couplings were a median of 22% from 9 measured ones. That missed our marks, but beat predicting no change between like cases. For amorphous SiO₂ on amorphous InGaZnO₄, the HSE06 barrier for holes from amorphous InGaZnO₄ into amorphous SiO₂, as a mean over its interfaces, is 0.81 eV (51%) under one laboratory's measurement."], "members": [{"member": "at a depth of -0.8 Å (O176, which was bonded to one Ga, one In and one Si)", "note": "In HSE06's charge +3 the passivant has left the vacancy's neighbours, and bonds only to O127. That charge's energies and levels are those of the open vacancy with the passivant beside it. In HSE06's charge +1 the passivant has left the vacancy's neighbours, and bonds only to O127. That charge's energies and levels are those of the open vacancy with the passivant beside it. With the passivant: In HSE06's charge +3 the stack has rebonded well beyond the defect, and an atom over 5 Å away has moved by over 1 Å. Its energy and levels include that rearrangement."}, {"member": "at a depth of 0.3 Å (O207, which was bonded to one In, one Si and one Zn)", "note": "In HSE06's charge +3 the passivant has left the vacancy's neighbours, and bonds only to O196. That charge's energies and levels are those of the open vacancy with the passivant beside it. Bare: In r²SCAN charge +2 lies 1.06 eV lower, by its relaxation alone, once the defect has moved to a site nearby, which isn't counted here.", "HSE06": 2.11, "HISS": 2.6, "TASK": 1.15, "r²SCAN": 1.12}, {"member": "at a depth of 1.6 Å (O105, which was bonded to two Si and one Zn)", "note": "In HSE06's charge +3 the passivant has left the vacancy's neighbours, and bonds only to O107. That charge's energies and levels are those of the open vacancy with the passivant beside it. In HSE06's charge +1 the passivant has left the vacancy's neighbours, and bonds only to O107. That charge's energies and levels are those of the open vacancy with the passivant beside it. Bare: In r²SCAN charge +1 lies 1.33 eV lower, by its relaxation alone, once the defect has moved to a site nearby, which isn't counted here. With the passivant: In charge +1 the atoms ended in different forms in HSE06 and r²SCAN, so part of their difference is one of structure. With the passivant: In HSE06 the far atoms' potential fits the model of charge +3 poorly, so its correction is less sure.", "HSE06": 2.73, "HISS": 3.35, "TASK": 1.61, "r²SCAN": 1.75}, {"member": "at a depth of 5.6 Å (O238, which was bonded to two Si)", "note": "In HSE06's charge +3 the passivant has left the vacancy's neighbours, and bonds only to O107. That charge's energies and levels are those of the open vacancy with the passivant beside it. In HSE06's charge +2 the passivant has left the vacancy's neighbours, and bonds only to O107. That charge's energies and levels are those of the open vacancy with the passivant beside it. ", "HSE06": 1.89, "HISS": 2.4, "TASK": 0.75, "r²SCAN": 0.92}]}]}